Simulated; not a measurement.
{"formula": "C22H28N2O6", "space_group": "P-1", "property": "Bader charges", "method": {"name": "r²SCAN+rVV10, with Bader's analysis of the density", "program": "our DFT code", "known_error": "In our tests on over 100 crystals, our DFT code's and VASP's mean charges of an element differed by 0.01 e in the median, and by about 0.3 e at most, in perchlorates, where our DFT code's match a calculation with all the electrons."}, "notes": ["Sites are numbered by element in the order of the structure's list, and are given only where an element's atoms differ by 0.05 e or more.", "A Bader charge is not an oxidation state: in a salt it's usually smaller, and in an alloy it also counts how the atoms share the space.", "Our own script averages the atoms' charges, and gives any maximum of the density on a bond between two like atoms of a non-metal or metalloid to those atoms.", "The remaining notes are on the crystal's structure and ground state.", "In a crystal of molecules, the gap in r²SCAN+rVV10 was typically 35 to 45% narrower than by G₀W₀ in our tests."], "structure": {"cell": {"a": 5.406, "b": 8.91, "c": 10.797, "alpha": 97.07, "beta": 99.69, "gamma": 99.98}, "sites": [["C", "2i", 0.0188, 0.2535, 0.1837], ["C", "2i", 0.0116, 0.5629, 0.2546], ["C", "2i", 0.1234, 0.7047, 0.7272], ["C", "2i", 0.126, 0.5493, 0.6899], ["C", "2i", 0.1519, 0.5185, 0.1643], ["C", "2i", 0.1598, 0.3641, 0.1281], ["C", "2i", 0.27, 0.9697, 0.3444], ["C", "2i", 0.2755, 0.3613, 0.5627], ["C", "2i", 0.3199, 0.322, 0.0329], ["C", "2i", 0.3695, 0.9985, 0.4705], ["C", "2i", 0.4018, 0.9341, 0.2373], ["H", "2i", -0.0111, 0.316, 0.7187], ["H", "2i", -0.0205, 0.8678, 0.8412], ["H", "2i", 0.0398, 0.1324, 0.9345], ["H", "2i", 0.0692, 0.9736, 0.3153], ["H", "2i", 0.083, 0.293, 0.525], ["H", "2i", 0.2317, 0.7915, 0.6845], ["H", "2i", 0.2432, 1.0239, 0.5349], ["H", "2i", 0.2828, 0.083, 0.0302], ["H", "2i", 0.2557, 0.6072, 0.1212], ["H", "2i", 0.3199, 0.138, 0.8886], ["H", "2i", 0.305, 0.3945, 0.9586], ["H", "2i", 0.3663, 0.3131, 0.6427], ["H", "2i", 0.3884, 0.3607, 0.4883], ["H", "2i", 0.522, 0.3382, 0.0777], ["O", "2i", 0.275, 0.9294, 0.1252], ["O", "2i", 0.2651, 0.5191, 0.6004], ["O", "2i", 0.3743, 0.0908, 0.743], ["N", "2i", 0.2376, 0.1595, 0.9694]], "relaxed_in": "r²SCAN+rVV10", "starting_structure": "a measured one from the Crystallography Open Database"}, "values": {"mean_charges_e": {"C": 0.24, "H": 0.16, "O": -1.24, "N": -1.2}, "charges_of_unlike_sites_e": {"C1": -0.04, "C2": -0.04, "C3": -0.02, "C4": 0.54, "C5": -0.04, "C6": -0.02, "C7": -0.07, "C8": 0.43, "C9": 0.31, "C10": -0.04, "C11": 1.69, "H1": 0.06, "H2": 0.05, "H3": 0.51, "H4": 0.08, "H5": 0.03, "H6": 0.07, "H7": 0.09, "H8": 0.5, "H9": 0.05, "H10": 0.53, "H11": 0.05, "H12": 0.06, "H13": 0.08, "H14": 0.06, "O1": -1.29, "O2": -1.16, "O3": -1.27}, "mean_basin_volumes_Å3": {"C": 10.2, "H": 5.4, "O": 15.9, "N": 12.9}}, "ground_state": {"method": "r²SCAN+rVV10", "program": "our DFT code", "energy_above_hull_meV_per_atom": 173, "magnetic_order": "none"}, "notes_on_the_results": {"notes": ["The remaining notes are on the crystal's structure and ground state.", "Its volume ends 10% smaller than in the measured structure from which it began. The calculation leaves out thermal and zero-point expansion."]}, "run_times": {"this_property": ["Our DFT code, r²SCAN+rVV10 single point with Bader charges (58 atoms, 84 k-points): 29 s on 16 vCPUs (AMD EPYC)."]}}